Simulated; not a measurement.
{"formula": "Tl2MnCl5", "space_group": "Cm", "property": "magnetic ordering temperature, exchange couplings and magnons", "method": {"name": "r²SCAN+U+rVV10 (U = 1.7 eV on Mn) fit to collinear orders' energies, with a classical Monte Carlo", "program": "The DFT code and UppASD 6.0.2", "known_error": "On oxides and fluorides with a U it was mostly too low, and came within a quarter of the measured ordering temperature for 7 of 9 in our first test but only 1 of 11 in a second, where it gave 0.1 to 2 times the measured one, and it was far too high for a ferromagnetic iodide."}, "notes": ["The couplings are from the energies of collinear orders, with the relaxed crystal held. 11 runs were made, in cells of up to 64 atoms. The k-meshes have 12 to 21 points.", "The Curie–Weiss temperature is much rougher than an ordering temperature, and can have the wrong sign where couplings compete.", "A coupling's neighbours are the number of such pairs that an atom of its first site has, on average.", "With the same couplings, quantum spins S would have mean-field and Curie–Weiss temperatures (S + 1)/S times as large as these classical ones.", "With a U the couplings and magnons may still be too strong. Classical spins order too low, which can hide that in the temperature.", "The values leave out spin–orbit coupling.", "The remaining notes are on the crystal's structure and ground state.", "In our tests on five chlorides and bromides, the gap in r²SCAN with a U was up to 1.5 eV too narrow.", "r²SCAN+U+rVV10 can choose the wrong magnetic order, or give one to a crystal that really has none."], "structure": {"cell": {"a": 11.389, "b": 6.974, "c": 7.134, "beta": 126.77}, "sites": [["Tl", "2a", 0, 0, 0], ["Tl", "2a", 0.4974, 0, 0.4594], ["Mn", "2a", 0.2282, 0, 0.702], ["Cl", "2a", 0.9729, 0, 0.4181], ["Cl", "4b", 0.2458, 0.2305, 0.9476], ["Cl", "4b", 0.2828, 0.2299, 0.5347]], "relaxed_in": "r²SCAN+U+rVV10 (U = 1.7 eV on Mn)", "starting_structure": "a calculated one from the Alexandria database"}, "values": {"curie_temperature_K": 51, "mean_field_temperature_K": 66, "curie_weiss_temperature_K": 66, "model_keeps_the_order": true, "magnon_bandwidth_meV": 17, "spin_wave_stiffness_meV_Å2": 63, "exchange_stiffness_pJ_per_m": 0.44, "mean_spins_with_what_they_induce_μB": {"Mn": 4.0}, "chief_couplings": [{"pair": "Mn–Mn", "distance_Å": 6.68, "neighbours": 4, "J_meV": 1.72}, {"pair": "Mn–Mn", "distance_Å": 6.84, "neighbours": 4, "J_meV": 2.45}, {"pair": "Mn–Mn", "distance_Å": 6.97, "neighbours": 2, "J_meV": 0.14}, {"pair": "Mn–Mn", "distance_Å": 7.13, "neighbours": 2, "J_meV": 0.09}, {"pair": "Mn–Mn", "distance_Å": 9.13, "neighbours": 2, "J_meV": -0.04}]}, "ground_state": {"method": "r²SCAN+U+rVV10", "program": "dft", "energy_above_hull_meV_per_atom": 81, "magnetic_order": "ferromagnetic"}, "notes_on_the_results": {"notes": ["They are fitted to E = −Σ J e·e over pairs of unit vectors, so a positive J favours parallel spins. There are 5 couplings, out to 9.1 Å, which take in those of longer bonds. The fit misses the energies by 0.04 meV per spin, where those energies span 17 meV per spin.", "All of one atom's couplings add up to: Mn +17.1 meV.", "In the model this order is stable against every small turn, so no spiral, canting or other order lies lower.", "The magnons are from linear spin-wave theory without anisotropy. Their stiffness is the geometric mean of three principal values that run from 50 to 91 meV Å².", "The remaining notes are on the crystal's structure and ground state.", "The crystal's relaxation began in space group I4mm with 8 atoms in the primitive cell, and didn't keep that symmetry."]}, "run_times": {"this_property": ["r²SCAN+U+rVV10 single point, 11 runs (spin-polarised): from 20 s (32 atoms, 21 k-points) to 1.8 min (64 atoms, 12 k-points) on 16 vCPUs (Intel Xeon), summing to 12 min.", "UppASD, classical Heisenberg Monte Carlo temperature scan with the model's ground state and spin waves (4 spins and 28 couplings per cell, supercells of some thousands of spins): 17 s on 16 vCPUs (Intel Xeon).", "Together these used 3.2 vCPU-hours."]}}